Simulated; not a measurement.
{"defect": "a vacancy of O", "passivant": "N", "place": "0.8 Å into the amorphous Al₂O₃ from interface 1, the Si face, (0001), of 4H-SiC under Al₂O₃", "stack": "Al₂O₃ on 4H-SiC(0001)", "series": ["the passivants of one O vacancy (at O156, a vacancy of O) in a stack of Al₂O₃ on 4H-SiC(0001), by the passivant"], "model": "The clean cell has 285 atoms and is 11.1 × 11.1 Å in the plane. It repeats 12 Å of 4H-SiC and 12 Å of amorphous Al₂O₃, with no vacuum. The cell is a periodic stack of 12 Å of 4H-SiC(0001), at its own r²SCAN lattice in the plane, and 12 Å of amorphous Al₂O₃, of about 3.1 g/cm³. The channel's two faces have 13 Si–O, 7 C–Al, 6 C–O, 2 C–H and 2 Si–H bonds. The film has just enough oxygen to close every shell. The learned potentials NEP89 and PET-MAD melted the film and cooled it over about 90 ps, with restraints that kept the faces' chosen bonds, the layers and a small dipole, and kept it from crystallising. It was chosen from several such quenches for a clean gap and a weak field in the channel, in r²SCAN. r²SCAN made and undid 12 defects in it, to let it settle, and relaxed its atoms and its period. A real interface has many local structures, and this is only one model. The disorder of so small a cell leaves a built-in field of about 0.9 V/nm in the film, in HSE06, which shifts its levels with depth.", "method": "Plane-wave PAW DFT in our DFT code, with waves that fade out about a cutoff of 510 eV and end at 561, the one k-point (¼, ¼, ¼) and 0.01 eV of Gaussian smearing. The meta-GGA r²SCAN and the screened hybrid HSE06 each relaxed all the atoms, at a fixed lattice. The learned potential PET-MAD, which knows no charge, relaxed 46 starts of the bare defect and 48 with the passivant, and proposed their forms. Rough neutral single points, and then the relaxed states' orbitals, suggested which charges could be stable with the Fermi level between about -1.6 and 3.7 eV on HSE06's scale below. No charge past ±4 was tried, nor past ±2 in a cell that differs from the clean one only by an O atom or an added H. r²SCAN relaxed the likeliest forms, and any that were built by rule, with the charge +2, +1 or 0 when bare and +3, +2, +1, 0 or −1 with the passivant. In each charge that the bare defect or the passivated one held, it also relaxed any new form among the lowest two that another learned potential found from those forms and 32 or more distortions. For the bare and the passivated defect that search had two rounds, whose starts and forms are counted together, repeats included. The second had more and other distortions, and handed up to twice as many forms to r²SCAN. HSE06 relaxed the lowest of them, and further starts. Each charge's lowest state was then solved again with a free spin and a search for lower electronic states. A charge counts only if it stays at the defect, and its periodic images are removed by this study's own solution of Komsa and Pasquarello's model for layered dielectrics. The single points are only of the charges that HSE06 holds. So small a cell can't show a shallow level. A layer's band edges are calculated apart, in the same functional on a k-mesh, and lined up by the potential at its inner atoms. They are the bulk material's, and lack a thin layer's confinement, though a monolayer's are those of the lone sheet. A crystal's have r²SCAN's shift from spin–orbit coupling, which nothing else has, and a glass's lie in the tails of its bands. No energy has vibrations or temperature.", "known_errors": "Against 10 measured activation energies of H₂'s reaction with dangling bonds and of the H's loss, with zero-point terms, HSE06 was 0.35 eV off on average (16% of their size). That missed our marks, but beat predicting no change between like cases. The others' mean misses were: HISS 0.36 eV (17%), r²SCAN 0.39 eV (18%). At the Si and Ge of a channel, its barriers counted from H₂ in the gas were on average 0.33 eV too low (21%), and its energies to free an H atom 0.48 eV too high (18%). Some of the measured barriers count from H₂ dissolved in the oxide, which could move that first error by 0.1 eV (6%) either way. Those are all in Si, SiGe, SiC or SiO₂, and no other material's, passivant's or step's energy was checked. r²SCAN's anharmonic X–H stretches were on average 2.6% from 12 measured ones, some of them on free surfaces. That failed our check, as it did no better between like cases than predicting no change. Against 10 measured levels of dangling bonds at Si and SiC under SiO₂, HSE06 was 0.58 eV off on average (28% of the gap). That failed our check, as it did no better between like cases than predicting no change. On Si its +1/0 levels were on average 0.31 eV too low (28%), and its 0/−1 levels 0.13 eV too high (12%). On SiC those of a C adatom over a second-layer C, which may not be the measured centre, were 2.01 eV too high (62%). On the hollow site, which was tried afterwards, its +1/0 level was 0.43 eV too low (13%), and its 0/−1 level 0.92 eV too high (28%). Against 46 measured levels of main-group defects in bulk crystals, placed in the middle of such stacks' channels, HSE06 gave a value for 43, and was 0.13 eV off on average (7% of the gap). That missed our marks, but beat predicting no change between like cases. Against 24 measured levels of transition metals placed likewise, HSE06 was 0.18 eV off on average (13% of the gap). That passed our check. Against 9 measured levels in insulators, which are less surely assigned, HSE06 gave a value for 7, and was 0.54 eV off on average (8% of the insulator's calculated gap), mostly too low. That missed our marks, but beat predicting no change between like cases. Against 36 measured valence offsets at insulators, HSE06 was 0.73 eV off on average (36% of their size), mostly too low. That missed our marks, but beat predicting no change between like cases. HSE06's isotropic hyperfine couplings were a median of 22% from 9 measured ones. That missed our marks, but beat predicting no change between like cases. This stack's HSE06 barrier for holes from 4H-SiC into amorphous Al₂O₃, at its (0001) face, is 0.25 eV (14%) under one laboratory's measurement. This stack's HSE06 barrier for electrons from 4H-SiC into amorphous Al₂O₃, at its (0001) face, is 0.89 eV (57%) under one laboratory's measurement. A 4×4 k-mesh moved r²SCAN's formation energies of seven defects by up to 0.03 eV (about 1%) in a stack on Si that is 12 Å wide, and a Si vacancy's by 0.18 eV (about 5%) in one of 11 Å. The search for forms had one round unless the method says two, and it can miss a lower one, above all in a glass. After one round, a harder search put some charge over 0.1 eV lower in r²SCAN in 18 of 70 random defects, by 0.55 eV on average (19% of those formation energies) and up to 1.3. After two, a third round did so in 8 of 50 others, by 0.47 eV on average (23% of those formation energies) and up to 1.0. A state with fewer than two unpaired electrons had our DFT code's light search for lower electronic states, and its standard one lowered none of 180 such states. In 139 defects, VASP's r²SCAN levels on the same structures differed by 0.02 eV on average (0.8% of the first layer's HSE06 gap). In 73 cases drawn at random, a wider search from another seed found a passivated form over 0.1 eV lower in r²SCAN for 21, by up to 3.44 eV (74% of its binding energy). In 69 cases, VASP's r²SCAN binding energy on the same structures differed by 0.03 eV on average (0.5%).", "notes": ["Bare: In HSE06 these atoms have left their sites in the clean stack, by up to 1.7 Å: in charge 0, Al197. The energies and levels of such a charge include that rearrangement.", "Bare: No vacancy was annealed. An ionic glass can close up around an ionised one, so charge +2 may reach lower forms, which would raise its levels. In two bulk cells of amorphous IGZO, anneals gained 0.5 to 0.9 eV, though much of that may have been the glass's own ageing.", "Bare: The defect may have further levels in its own layer's wider gap, since a charge whose orbital lies in the bands of 4H-SiC can't be kept on it here.", "With the passivant: In HSE06 these atoms have left their sites in the clean stack, by up to 1.6 Å: in charge −1, Al197. The energies and levels of such a charge include that rearrangement.", "With the passivant: The defect may have further levels in its own layer's wider gap, since a charge whose orbital lies in the bands of 4H-SiC can't be kept on it here.", "With the passivant: A level within about 1 eV of an edge of amorphous Al₂O₃ may be that of a carrier which the glass traps by itself, beside the defect.", "With the passivant: At a level outside the gap of 4H-SiC, one of the two charges would in time give its carrier to those bands. It stays at the defect here, since this thin cell's gap is wider or its own atoms hold it."], "conventions": "Edges, levels and orbitals count from each functional's own valence edge of 4H-SiC, where that layer comes nearest to the bare defect. A built-in field makes that edge vary with depth, which moves any energy that changes the charge. A binding energy is what it takes to remove the passivant, and a reaction energy is negative where passivation gives energy off. An energy at an edge or at mid-gap has the Fermi level there in 4H-SiC, and each defect in its lowest held charge. Atoms keep their numbers in the clean stack, added ones follow those, and z runs across the layers. Each near atom is at its periodic image nearest the defect, so a bond may cross the cell's edge. An IAO charge is an atom's charge in our DFT code's intrinsic atomic orbitals.", "band_edges_eV": {"HSE06": {"4H-SiC": {"valence": 0.0, "conduction": 3.13}, "amorphous Al₂O₃": {"valence": -1.69, "conduction": 3.75}}, "HISS": {"4H-SiC": {"valence": 0.0, "conduction": 3.67}, "amorphous Al₂O₃": {"valence": -2.01, "conduction": 4.5}}, "TASK": {"4H-SiC": {"valence": 0.0, "conduction": 2.96}, "amorphous Al₂O₃": {"valence": -1.47, "conduction": 4.65}}, "r²SCAN": {"4H-SiC": {"valence": 0.0, "conduction": 2.6}, "amorphous Al₂O₃": {"valence": -1.29, "conduction": 3.08}}, "G₀W₀ from HSE06, in the bulk crystal, on HSE06's scale, with no like correction to the defect's levels": {"known_error": "G₀W₀'s edges aren't shown to be better than the hybrids'. It has no vertex terms or vibrations, its gap of Si is 1.41 eV, or 26% over the 1.12 measured at room temperature, and a start from r²SCAN made seven crystals' gaps 6 to 15% narrower.", "4H-SiC": {"valence": -0.68, "conduction": 3.01}}}, "binding_energy_eV": {"against a free N atom": {"with both in charge +1": {"HSE06": 4.08, "HISS": 3.87, "r²SCAN": 4.11}, "with both in charge 0": {"HSE06": 5.69, "HISS": 5.7, "r²SCAN": 5.9}, "at the valence edge": {"HSE06": 3.44, "HISS": 2.72, "r²SCAN": 4.56}, "at mid-gap": {"HSE06": 6.32, "HISS": 6.29, "r²SCAN": 6.63}, "at the conduction edge": {"HSE06": 7.88, "HISS": 8.13, "r²SCAN": 7.93}}}, "reaction_energy_at_mid-gap_eV": {"exchanging atoms with N₂ molecules": {"HSE06": -1.41, "HISS": -1.6, "r²SCAN": -1.84}, "from NH₃, giving off 3/2 H₂": {"HSE06": -0.3, "HISS": -0.37, "r²SCAN": -0.85}}, "effect on the gap of 4H-SiC": {"bare, it has a deep level in the gap; with the passivant, it has a deep level in the gap": ["HSE06", "HISS", "TASK", "r²SCAN"]}, "lowest_held_charges_as_the_Fermi_level_rises_through_that_gap": {"bare": {"HSE06": ["+2", "0"], "HISS": ["+2", "0"], "TASK": ["+2", "+1", "0"], "r²SCAN": ["+2", "+1", "0"]}, "passivated": {"HSE06": ["0", "−1"], "HISS": ["0", "−1"], "TASK": ["0", "−1"], "r²SCAN": ["0", "−1"]}}, "charge_transition_levels_eV": {"bare": {"+2/+1, which are never the lowest together in HSE06": {"HSE06": 1.21, "HISS": 1.58, "TASK": 0.69, "r²SCAN": 0.66}, "+2/0": {"HSE06": 1.13, "HISS": 1.49, "TASK": 0.71, "r²SCAN": 0.67}, "+1/0, which are never the lowest together in HSE06": {"HSE06": 1.04, "HISS": 1.4, "TASK": 0.73, "r²SCAN": 0.68}}, "passivated": {"+1/0": {"HSE06": -0.57, "HISS": -0.42, "TASK": -1.2, "r²SCAN": -1.12}, "0/−1": {"HSE06": 0.95, "HISS": 1.25, "TASK": 0.57, "r²SCAN": 0.57}}}, "agreement_of_the_functionals": {"spread_of_the_binding_energy_at_mid-gap": "0.34 eV, or 5% of HSE06's binding energy", "all_give_the_reaction_with_the_elements_one_sign": true}, "bare_at_mid-gap_in_HSE06": [{"charge": "0", "net_spin_moment_mu_B": 0, "atoms": [{"atom": "Si141", "bonds_angstrom": {"C132": 1.906, "C125": 1.908, "C129": 1.92, "Al197": 2.575}, "bond_angles_degrees": [78.0, 104.5, 107.2, 107.9, 125.0, 126.5], "iao_charge": 0.64, "iao_charge_in_the_clean_stack": 1.28}, {"atom": "Al197", "bonds_angstrom": {"O159": 1.764, "O211": 1.834, "O162": 1.881, "Si141": 2.575}, "bond_angles_degrees": [94.6, 96.9, 97.9, 106.9, 115.1, 138.0], "iao_charge": 1.05, "iao_charge_in_the_clean_stack": 1.3}, {"atom": "O152", "bonds_angstrom": {"Si137": 1.614, "Al268": 1.787}, "bond_angles_degrees": [132.4], "iao_charge": -0.92, "iao_charge_in_the_clean_stack": -0.85}, {"atom": "O159", "bonds_angstrom": {"Si144": 1.633, "Al197": 1.764}, "bond_angles_degrees": [114.4], "iao_charge": -0.9, "iao_charge_in_the_clean_stack": -0.86}, {"atom": "Al221", "bonds_angstrom": {"O223": 1.836, "O238": 1.851, "O154": 1.853, "O199": 1.952, "O155": 1.998}, "iao_charge": 1.3, "iao_charge_in_the_clean_stack": 1.28}, {"atom": "O238", "bonds_angstrom": {"Al281": 1.825, "Al273": 1.832, "Al221": 1.851}, "bond_angles_degrees": [105.1, 115.9, 123.5], "iao_charge": -0.88, "iao_charge_in_the_clean_stack": -0.85}], "distances_across_the_defect_angstrom": {"Si141–Al197": 2.57}, "new_bonds_angstrom": {"Si141–Al197": 2.57, "O162–Al197": 1.88}, "broken_bonds_angstrom": {"O152–Al197": 3.65, "O159–Al221": 2.75, "Al197–O238": 3.37}, "largest_move_of_a_host_atom_angstrom": {"within 5 Å": 1.68, "beyond": 0.35}, "localised_orbitals": [{"eV": -0.16, "spin": "both", "filling": 1.0, "share_on_the_near_atoms": 0.72, "largest_shares": {"Si141": 0.25, "Al197": 0.17, "C132": 0.1, "C125": 0.04}}], "included_correction_for_periodic_images_eV": 0.0}], "passivated_in_HSE06": [{"charge": "+1", "net_spin_moment_mu_B": 0, "atoms": [{"atom": "N286", "bonds_angstrom": {"C132": 1.645, "Si141": 1.648, "Al197": 1.938}, "bond_angles_degrees": [75.2, 125.2, 137.9], "iao_charge": -0.8}], "new_bonds_angstrom": {"C132–N286": 1.65, "Si141–N286": 1.65, "Al197–N286": 1.94}, "largest_move_of_a_host_atom_angstrom": {"within 5 Å": 0.37, "beyond": 0.14}, "included_correction_for_periodic_images_eV": 0.09}, {"charge": "0", "net_spin_moment_mu_B": 1, "atoms": [{"atom": "N286", "bonds_angstrom": {"Si141": 1.75, "Al197": 1.957, "Al248": 2.117}, "bond_angles_degrees": [112.0, 119.5, 122.6], "iao_charge": -0.7}], "new_bonds_angstrom": {"Si141–N286": 1.75, "Al197–N286": 1.96, "Al248–N286": 2.12}, "largest_move_of_a_host_atom_angstrom": {"within 5 Å": 0.13, "beyond": 0.05}, "hirshfeld_spins": {"N286": 0.74}, "hyperfine_couplings_MHz": [{"atom": "N286", "isotope": "N-14", "isotropic": 30.2, "principal_values": [-10.0, -9.4, 109.8]}, {"atom": "Si141", "isotope": "Si-29", "isotropic": 37.9, "principal_values": [36.3, 37.0, 40.5]}, {"atom": "C125", "isotope": "C-13", "isotropic": 22.4, "principal_values": [15.7, 16.0, 35.5]}, {"atom": "Al197", "isotope": "Al-27", "isotropic": -34.3, "principal_values": [-35.2, -35.1, -32.6]}], "localised_orbitals": [{"eV": 2.02, "spin": "down", "filling": 0.0, "share_on_the_near_atoms": 0.93, "largest_shares": {"N286": 0.69}}], "included_correction_for_periodic_images_eV": 0.0}, {"charge": "−1", "net_spin_moment_mu_B": 0, "atoms": [{"atom": "N286", "bonds_angstrom": {"Si141": 1.673, "Al197": 1.799, "Al248": 1.974}, "bond_angles_degrees": [108.2, 122.0, 129.8], "iao_charge": -1.13}, {"atom": "O152", "bonds_angstrom": {"Si137": 1.608, "Al268": 1.785}, "bond_angles_degrees": [131.9], "iao_charge": -0.91, "iao_charge_in_the_clean_stack": -0.85}, {"atom": "Al197", "bonds_angstrom": {"O159": 1.778, "N286": 1.799, "O211": 1.83, "O162": 1.915}, "bond_angles_degrees": [95.3, 106.6, 109.5, 111.6, 115.8, 118.2], "iao_charge": 1.27, "iao_charge_in_the_clean_stack": 1.3}, {"atom": "O159", "bonds_angstrom": {"Si144": 1.63, "Al197": 1.778}, "bond_angles_degrees": [116.8], "iao_charge": -0.9, "iao_charge_in_the_clean_stack": -0.86}, {"atom": "Al221", "bonds_angstrom": {"O154": 1.831, "O223": 1.835, "O238": 1.847, "O199": 1.954, "O155": 2.004}, "iao_charge": 1.3, "iao_charge_in_the_clean_stack": 1.28}, {"atom": "O238", "bonds_angstrom": {"Al273": 1.828, "Al281": 1.83, "Al221": 1.847}, "bond_angles_degrees": [104.4, 116.9, 123.8], "iao_charge": -0.88, "iao_charge_in_the_clean_stack": -0.85}], "new_bonds_angstrom": {"Si141–N286": 1.67, "O162–Al197": 1.91, "Al197–N286": 1.8, "Al248–N286": 1.97}, "broken_bonds_angstrom": {"O152–Al197": 3.74, "O159–Al221": 2.74, "Al197–O238": 3.31}, "largest_move_of_a_host_atom_angstrom": {"within 5 Å": 1.65, "beyond": 0.38}, "localised_orbitals": [{"eV": 0.37, "spin": "both", "filling": 1.0, "share_on_the_near_atoms": 0.87, "largest_shares": {"N286": 0.57}}], "included_correction_for_periodic_images_eV": 0.11, "near_atoms_angstrom": {"N286": [0.27, -0.09, -0.01], "Si141": [0.26, -0.14, -1.68], "Al197": [-0.19, -1.72, 0.6], "Al248": [0.69, 1.56, 0.99], "O278": [-0.97, 1.45, 2.01], "O157": [-0.52, 2.71, -0.08], "C125": [-1.01, 1.07, -2.37], "O285": [1.89, 0.42, 2.08], "O152": [-2.71, 0.97, -0.07], "O211": [-0.35, -1.57, 2.42], "O159": [-1.65, -2.48, -0.07], "C132": [-0.17, -1.88, -2.34], "O160": [2.36, 1.89, -0.09], "C129": [1.97, 0.31, -2.37], "Si137": [-2.7, 0.63, -1.65], "O162": [1.01, -3.07, -0.02], "Al268": [-2.06, 2.35, 0.85], "Si142": [-0.56, 2.78, -1.73], "Al243": [0.96, -0.53, 3.19], "Si144": [-1.85, -2.4, -1.68], "O238": [-3.21, -1.84, 1.96], "Al281": [-1.93, -2.17, 3.23], "Al273": [-4.6, -0.69, 2.2], "Al221": [-3.97, -3.32, 1.15], "O155": [-4.95, -2.0, 0.0], "O199": [-2.98, -4.7, 2.11], "O154": [-4.0, -4.71, -0.04], "O223": [5.61, -3.16, 2.16]}}], "higher_forms_with_the_passivant": {"charge +1": {"r²SCAN": [{"eV_higher": 0.42, "net_spin_moment_mu_B": 0, "new_bonds_angstrom": {"Si141–N286": 1.82, "O152–N286": 1.7, "Al197–N286": 1.91}, "broken_bonds_angstrom": {"O152–Al268": 2.7}}]}, "charge 0": {"HSE06": [{"eV_higher": 0.08, "net_spin_moment_mu_B": 1, "new_bonds_angstrom": {"Si141–N286": 1.76, "O162–Al197": 1.86, "Al197–N286": 1.9, "Al248–N286": 2.15}, "broken_bonds_angstrom": {"O152–Al197": 3.74, "O159–Al221": 2.78, "Al197–O238": 3.29}}], "r²SCAN": [{"eV_higher": 0.09, "net_spin_moment_mu_B": 1, "new_bonds_angstrom": {"Si141–N286": 1.75, "O162–Al197": 1.86, "Al197–N286": 1.9, "Al248–N286": 2.15}, "broken_bonds_angstrom": {"O152–Al197": 3.72, "O159–Al221": 2.76, "Al197–O238": 3.29}}]}, "charge −1": {"r²SCAN": [{"eV_higher": 0.28, "net_spin_moment_mu_B": 0, "new_bonds_angstrom": {"Si141–N286": 1.67, "Al197–N286": 1.85, "Al248–N286": 1.97}}]}}, "charges_tried_and_not_held_with_the_passivant": {"r²SCAN": {"+3": "a hole lay in the stack's own filled states, wholly or in part", "+2": "a hole lay in the stack's own filled states, wholly or in part"}}, "run_times": ["r²SCAN relaxation in our DFT code, 14 runs (284 to 285 atoms): 49 to 524 s each on 16 vCPUs (AMD EPYC, AMD EPYC 9755, AMD EPYC 9R45, Intel Xeon, Intel Xeon 6975P-C).", "search of the defect's forms with the learned potential PET-MAD, 4 runs (284 to 285 atoms): 265 to 416 s each on 16 vCPUs (AMD EPYC).", "r²SCAN single point with a search for lower states in our DFT code, 4 runs (284 to 285 atoms): 80 to 444 s each on 16 vCPUs (AMD EPYC, Intel Xeon).", "r²SCAN rough single points on the proposed forms in our DFT code, 4 runs (284 to 285 atoms): 66 to 100 s each on 16 vCPUs (AMD EPYC, Intel Xeon).", "relaxations with a learned potential, and not DFT, 12 runs (284 to 285 atoms): 8 to 16 s each on one shared H100.", "r²SCAN relaxation in our DFT code, 24 runs (284 to 285 atoms): 10 to 19 s each on one H100.", "HSE06 relaxation in our DFT code (285 atoms): 221 s on 16 vCPUs (AMD EPYC).", "HSE06 single point with a search for lower states in our DFT code (285 atoms): 33 s on one H200.", "HSE06 relaxation in our DFT code, 9 runs (284 to 285 atoms): 13 to 32 s each on one H100.", "HSE06 single point with a search for lower states in our DFT code, 6 runs (284 to 285 atoms): 29 to 42 s each on one H100.", "HISS single point with a search for lower states in our DFT code, 6 runs (284 to 285 atoms): 43 to 79 s each on one H100.", "HISS single point with a search for lower states in our DFT code (285 atoms): 75 s on one H200.", "TASK single point with a search for lower states in our DFT code, 6 runs (284 to 285 atoms): 11 to 14 s each on one H100.", "TASK single point with a search for lower states in our DFT code (285 atoms): 85 s on 16 vCPUs (AMD EPYC).", "r²SCAN single point with a search for lower states in our DFT code, 8 runs (285 atoms): 12 to 26 s each on one H100."]}